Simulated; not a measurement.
{"series": "Permittivity and gap: perovskite KMO₃, as a (001) film at 0% biaxial strain", "what_changes": "M", "about": "These values are gathered from the members' own records, and the series may have further members that aren't given here. A pair of members is compared in the methods that have both. The methods disagree on it if two put it in opposite orders, each by more than any stated margin, and it's otherwise too close to tell if one is within that margin. Signs are counted likewise. A percentage is null where the mean size is within the margin. Agreement between methods doesn't show that they're right.", "quantities": [{"quantity": "1000 over the static permittivity normal to the film", "methods_and_checks": [{"for": ["Nb"], "about": "DFT in VASP at 0 K, in small ordered cells, from structures that the learned potential PET-MAD proposed. Each functional has its own relaxations. A ferroelectric cell's permittivity is that of one frozen domain. So a dopant or strain that makes it more polar can lower it here, and yet raise it at room temperature, by bringing the Curie point nearer. No such permittivity has a check against measurements. Of the checks against measurements that bear on such cells, r²SCAN+rVV10 passed 2 and missed 3, as the members' records say."}, {"for": ["Ta"], "about": "DFT in VASP at 0 K, in small ordered cells, from structures that the learned potential PET-MAD proposed. Each functional has its own relaxations. A ferroelectric cell's permittivity is that of one frozen domain. So a dopant or strain that makes it more polar can lower it here, and yet raise it at room temperature, by bringing the Curie point nearer. No such permittivity has a check against measurements. Of the checks against measurements that bear on such cells, r²SCAN+rVV10 passed 2 and missed 3, as the members' records say. "}]}, {"quantity": "1000 over the mean static permittivity", "methods_and_checks": [{"for": ["Nb"], "about": "DFT in VASP at 0 K, in small ordered cells, from structures that the learned potential PET-MAD proposed. Each functional has its own relaxations. A ferroelectric cell's permittivity is that of one frozen domain. So a dopant or strain that makes it more polar can lower it here, and yet raise it at room temperature, by bringing the Curie point nearer. No such permittivity has a check against measurements. Of the checks against measurements that bear on such cells, r²SCAN+rVV10 passed 2 and missed 3, as the members' records say."}, {"for": ["Ta"], "about": "DFT in VASP at 0 K, in small ordered cells, from structures that the learned potential PET-MAD proposed. Each functional has its own relaxations. A ferroelectric cell's permittivity is that of one frozen domain. So a dopant or strain that makes it more polar can lower it here, and yet raise it at room temperature, by bringing the Curie point nearer. No such permittivity has a check against measurements. Of the checks against measurements that bear on such cells, r²SCAN+rVV10 passed 2 and missed 3, as the members' records say. "}]}, {"quantity": "the permittivity between fields of ±1 MV/cm normal to the film", "methods_and_checks": ["DFT in VASP at 0 K, in small ordered cells, from structures that the learned potential PET-MAD proposed. Each functional has its own relaxations. Of the checks against measurements that bear on such cells, r²SCAN+rVV10 passed none and missed 1, as the members' records say."]}, {"quantity": "the gap, in eV", "methods_and_checks": ["DFT in VASP at 0 K, in small ordered cells, from structures that the learned potential PET-MAD proposed. Each functional has its own relaxations, but for the hybrids and any G₀W₀, which are on the r²SCAN+rVV10 structures. Of the checks against measurements that bear on such cells, HSE06 passed 1 and missed none, as the members' records say."], "agreement": {"margin": 0.02, "all methods": {"on_each_pair's_order": {"agree": 0, "disagree": 1}}, "PBEsol against r²SCAN+rVV10": {"on_each_pair's_order": {"agree": 0, "disagree": 0, "too_close_to_tell": 1}, "mean_difference": -0.48, "mean_absolute_difference_as_percent_of_the_mean_size": 18.4}, "LDA against r²SCAN+rVV10": {"on_each_pair's_order": {"agree": 0, "disagree": 0, "too_close_to_tell": 1}, "mean_difference": -0.605, "mean_absolute_difference_as_percent_of_the_mean_size": 23.1}, "HSE06 against r²SCAN+rVV10": {"on_each_pair's_order": {"agree": 0, "disagree": 0, "too_close_to_tell": 1}, "mean_difference": 0.96, "mean_absolute_difference_as_percent_of_the_mean_size": 36.7}, "dielectric-dependent hybrid against r²SCAN+rVV10": {"on_each_pair's_order": {"agree": 0, "disagree": 0, "too_close_to_tell": 1}, "mean_difference": 1.13, "mean_absolute_difference_as_percent_of_the_mean_size": 43.2}}}]}